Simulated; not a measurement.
{"formula": "AuSc3O6", "space_group": "P-1", "property": "refractive index and optical absorption", "method": {"name": "r²SCAN by independent particles, moved to HSE06's gap, without excitons, local fields, phonons or spin–orbit coupling", "program": "dft", "known_error": "In our tests on 54 crystals with direct gaps over 1.2 eV, it missed the refractive index measured below the gap by 3% on average, while Abbe numbers were about a quarter too high, and absorption near the edge was often only half the measured."}, "notes": ["If p, d or f levels of Au form a band edge, spin–orbit coupling mixes them, which can brighten a weak or forbidden transition, though not one that parity forbids, and can shrink the spread between polarisations.", "If this gap lies between the filled and the empty d levels of Au, excitations within that shell can absorb light far below it.", "The onsets share the error of HSE06's gap. In our one test on a compound with trivalent Cu, Ag or Au, the mixed-valent AgO, HSE06's gap was a few tenths of an eV narrower than the measured one, though it often overstates other metals' gaps between d levels.", "Coordinates of k are in the reciprocal axes of the conventional cell.", "The remaining notes are on the crystal's structure and ground state.", "In our tests on compounds of Rh, Ir, Pd, Pt or Au with oxygen or a halogen, the gap in r²SCAN was typically 30 to 50% narrower than HSE06's, which may itself be too wide."], "caution": "Some of these results are doubtful; see the notes after them.", "structure": {"cell": {"a": 3.272, "b": 5.285, "c": 6.785, "alpha": 88.46, "beta": 77.81, "gamma": 89}, "sites": [["Au", "1a", 0, 0, 0], ["Sc", "1b", 0, 0, 0.5], ["Sc", "2i", 0.386, 0.5292, 0.758], ["O", "2i", 0.1228, 0.1981, 0.2253], ["O", "2i", 0.1732, 0.6672, 0.1032], ["O", "2i", 0.4717, 0.2552, 0.5413]], "relaxed_in": "r²SCAN", "starting_structure": "a calculated one, made by putting other elements into a structure from the Materials Project or the Crystallography Open Database and relaxing it with the learned potential PET-OMat"}, "values": {"refractive_index_at_long_wavelengths": 2.21, "electronic_permittivity": 4.89, "refractive_index_at_589_nm": 2.28, "refractive_index_at_589_nm_by_polarisation": {"at 34° from a": 2.08, "at 22° from c": 2.32, "nearly perpendicular to the ac plane": 2.43}, "birefringence_at_long_wavelengths": 0.303, "birefringence_at_589_nm": 0.356, "abbe_number": 23, "onset_of_direct_absorption_at_1_per_μm_eV": 3.66, "onset_above_band_gap_eV": 0.17, "onset_of_direct_absorption_at_10_per_μm_eV": 4.25, "direct_absorption_at_589_nm_per_μm": 0, "efficiency_of_an_ideal_solar_cell_0.5_μm_thick_by_direct_absorption_percent": 0.6}, "ground_state": {"method": "r²SCAN", "program": "dft", "energy_above_hull_meV_per_atom": 20, "magnetic_order": "none"}, "notes_on_the_results": {"notes": ["Every transition is moved up by 1.24 eV, which makes the least direct gap 3.63 eV, as in HSE06. The band gap in HSE06 is 3.49 eV, and without phonons nothing is absorbed between the two.", "The transition across r²SCAN's least direct gap, at the zone-boundary point k = (0, 0.5, 0), is forbidden or nearly so: its Kane energy 2|p|²/m is under 0.01 eV. The first transition at that point whose mean Kane energy is 1 eV or more lies 0.76 eV higher.", "Some polarisation reaches 1 per μm at 3.64 eV, and at 4.09 eV all of them do, a spread of 0.45 eV. The first polarisation lies at 22° from c and the last at 33° from a, 85° apart.", "Up to 11 eV, the mean ε₂, smoothed by 0.1 eV, has peaks of 3.1 at 5.0 eV and 7.5 at 7.9 eV.", "Spin–orbit coupling, which is left out, widens the least direct gap by 0.07 eV, and may move the onsets by as much.", "In hindsight, the test on AgO probably shows no error of HSE06's."]}, "run_times": {"this_property": ["HSE06 single point with band energies (10 atoms, 84 k-points, bands at 7 k-points): 14 s on 16 vCPUs (AMD EPYC).", "r²SCAN single point with independent-particle optics (10 atoms, 144 k-points, 87 bands, k·p interpolation between the k-points): 52 s on 4 vCPUs (AMD EPYC).", "r²SCAN single point with independent-particle optics (10 atoms, 144 k-points, 1 k-point for the optics, 30 empty bands): 19 s on 4 vCPUs (AMD EPYC).", "Together these used 8.5 vCPU-minutes."]}}